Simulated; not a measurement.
{"property": "formation energy and charge levels of a defect in a 2D semiconductor or insulator", "host": "monolayer MoTe₂ (2H)", "formula": "MoTe2", "defect": "an interstitial of vanadium (V) inside the layer", "symbol": "V_i", "series": ["Interstitials in monolayer MoTe₂, with what is put in changing", "Monolayers with V as an interstitial, with the host changing"], "method": "Plane-wave PAW DFT in our DFT code, on a free-standing monolayer that repeats only in its plane, with no symmetry and no vibrations. r²SCAN+rVV10 made 105 rough relaxations in a cell of 36 sites at one k-point, from different sites, remade bonds, random moves and net spins, and from the lowest neutral shapes among 120 relaxations in the learned potential PET-MAD and in another. r²SCAN+rVV10 relaxed the lowest few at each charge in the main cell of 108 sites at Γ, and HSE06, which has no dispersion here, relaxed the lowest few of those, and each charge's shape at the next. r²SCAN+rVV10 also tried HSE06's lowest. rev-vdW-DF2 relaxed only r²SCAN+rVV10's lowest, or failing that HSE06's. Each of these three functionals has its own lattice, which is held. Forces were brought under 0.025 eV/Å. The charges from −2 to +2 were tried. The screened hybrid is a single point on HSE06's structure. It is r²SCAN with a share of exact exchange that follows the sheet's calculated screening, from 5% at short range to 100% at long range. Spin–orbit coupling is only in the values that name it, which are single points with any moment along the normal. Each listed charge's lowest state in the main cell was tested by our DFT code's search for lower electronic states. A charged cell is corrected to a lone defect by our own form of the dielectric-slab correction (after Komsa and others, Phys. Rev. X 4, 031044), with r²SCAN+rVV10's static polarisabilities and the far atoms' potentials.", "lab_check_and_known_error": "This kind missed its lab check for levels, sites and ionisation energies, and passed it for the type of doping. The levels were measured by tunnelling in Mo and W dichalcogenides on substrates, while these sheets are free, and are themselves uncertain by 0.1 to 0.35 eV. With spin–orbit shifts added, HSE06's one-electron levels missed 21 measured depths by 0.30 eV on average (14% of the gap, against a mark of 10%), mostly by being shallower, and ordered 87% of clearly different pairs rightly. Its charge transition levels missed 12 by 0.29 eV (15%), the screened hybrid's by 0.27 (14%), and both ordered only 55% rightly. HSE06 had the measured type of doping in 24 of 26 cases, and the site, shape or spin in 10 of 14, some of them measured on thicker crystals, and two hosts' ionisation energies missed by 3% on average. Before doubtful measurements were set aside those were 25 of 29, 10 of 15 and, for three hosts, 6%. No formation energy was checked against a measurement. In r²SCAN+rVV10, and mostly in Mo and W dichalcogenides, a cell about twice as large moved formation energies and levels by 0.02 eV on average (under 1% of the mean energy or gap), though a shallow carrier's can move by 0.2. In that functional VASP repeated 49 formation energies to 0.02 eV on average (0.7% of their mean size), and 99 levels to under 0.01 eV (0.3% of the gap). In 59 cases from across this kind, a search with three times the starts found an HSE06 state that was over 0.1 eV lower (4% of a typical gap) at 10 of 195 charges, by up to 0.85 eV, though at none in a Mo or W dichalcogenide.", "definitions": "A defect counts as named while its guests stay near their sites and no other atom leaves its own by most of a bond. Other defects of the same atoms, such as swaps, weren't searched in full. Charge transition levels are thermodynamic, between the lowest shapes and spins found at each charge, and include the weakly screened energy of charging a sheet in vacuum. Of the band gaps, only the screened hybrid's and G₀W₀'s have that energy too, so a level just beyond another method's edge (a negative depth) can be inside a free sheet's gap. The screened hybrid's depths can be a few tenths of an eV too large, as its gap is mostly wider than G₀W₀'s and lacks spin–orbit coupling. A substrate or a dielectric would narrow the gap, and make donors and acceptors shallower. A carrier spreads over the cell if its mean weight on the outer half of the atoms is over 60% of that on all. A charge that is only such a carrier isn't counted, and a method that doesn't hold a charge has no value for its levels. A defect that is positive at mid-gap acts as a donor, and one that is negative as an acceptor, while a neutral one may still be a deep trap. There two charges are given where a level lies within 0.1 eV, and a neutral defect's spread carrier counts as given up. The screening length is 2π times the in-plane polarisability. One-electron levels are Kohn–Sham eigenvalues above that method's valence band, aligned by the far atoms with no charge correction. They're among the ten bands on either side of the last filled one, less those that spread over the cell. Without spin or spin–orbit coupling each holds two electrons. HSE06's solid reservoirs have r²SCAN+rVV10's cells, which are scaled to its own minimum unless they hold layers, chains or molecules. In a limit that is rich in one of the host's elements, the monolayer sets the other's, and no further compound is considered. A method in which the monolayer is unstable against its elements has no such limits. Heights count from the bent sheet, and nearest atoms are in Å from the defect's middle, with z along the normal. Moments are Hirshfeld's. A small v is a vacancy.", "notes": ["HSE06 suits metals poorly, so its formation energies that rest on metallic vanadium are less sure, though the levels don't rest on that. In HSE06, r²SCAN+rVV10 and rev-vdW-DF2 that metal has a cohesion of about 3.5, 4.9 and 5.6 eV an atom.", "V_i(-1) has another spin within 0.05 eV in HSE06, so its spin is undecided.", "V_i(-2) has opposed moments in HSE06, which favours them, so it may be a broken-symmetry stand-in for the true spin state. Its largest moment is 1.1 μB there, and 0.7 in r²SCAN+rVV10.", "In r²SCAN+rVV10 the level to the charge +2 lies well inside the valence band, and isn't listed.", "In HSE06 and the screened hybrid the charge -1 is stable over less than 0.15 eV, which is within the method's error."], "host_values": {"lattice_constants_Å": {"HSE06": [3.512], "r²SCAN+rVV10": [3.54], "rev-vdW-DF2": [3.538]}, "bonds_in_HSE06_Å": {"Mo–Te": [2.7]}, "band_gap_eV": {"HSE06": 1.57, "screened hybrid": 1.9, "r²SCAN+rVV10": 1.17, "rev-vdW-DF2": 1.11, "r²SCAN+rVV10 with spin–orbit coupling": 1.04, "G₀W₀ from r²SCAN, on HSE06's structure": 1.67}, "valence_band_from_the_vacuum_eV": {"HSE06": -5.22, "screened hybrid": -5.4, "r²SCAN+rVV10": -5.08, "rev-vdW-DF2": -5.08, "r²SCAN+rVV10 with spin–orbit coupling": -4.95}, "static_screening_length_in_r²SCAN+rVV10_Å": 67.6, "carriers_trapped_by_the_perfect_sheet": {"about": "In the same cells and methods, the sheet with no defect was searched for a pair of holes or of electrons that traps itself, from joined atoms and broken bonds, and in HSE06 for a single carrier, from a few distortions. A positive depth means that they are lower trapped than in the band, and a negative one that the state is metastable. No barrier to trapping was calculated, and none of this was checked against a measurement.", "states": [{"carriers": "an electron", "structure_in_HSE06": "No bond is made or broken. The largest moment is 0.78 μB, on Mo.", "transition": "(0/-1)", "below_the_conduction_band_eV": {"HSE06": -0.06, "screened hybrid": 0.02}}, {"carriers": "two electrons", "structure_in_HSE06": "No bond is made or broken. The largest moment is 0.80 μB, on Mo.", "transition": "(0/-2)", "below_the_conduction_band_eV": {"HSE06": -0.33, "screened hybrid": -0.24}}]}, "formation_energy_eV_per_formula_unit": {"HSE06": -1.0, "r²SCAN+rVV10": -0.66, "rev-vdW-DF2": -0.53}}, "formation_energy_when_neutral_eV": {"from non-magnetic bcc V": {"HSE06": 0.4, "r²SCAN+rVV10": 0.83, "rev-vdW-DF2": 1.03}}, "energy_released_as_the_free_neutral_atom_joins_the_sheet_eV": {"HSE06": 3.12, "r²SCAN+rVV10": 4.08, "rev-vdW-DF2": 4.54}, "charge_with_the_Fermi_level_at_mid_gap": {"HSE06": "0", "screened hybrid": "+1 or 0", "r²SCAN+rVV10": "+1 or 0", "rev-vdW-DF2": "+1 or 0"}, "charges_stable_within_the_gap": {"HSE06": [1, 0, -1], "screened hybrid": [1, 0, -1]}, "charge_transition_levels": [{"transition": "(+1/0)", "from_the_vacuum_eV": {"HSE06": -4.6, "screened hybrid": -4.48, "r²SCAN+rVV10": -4.52, "rev-vdW-DF2": -4.5, "r²SCAN+rVV10 with spin–orbit coupling": -4.5}, "above_the_valence_band_eV": {"HSE06": 0.61, "screened hybrid": 0.92, "r²SCAN+rVV10": 0.55, "rev-vdW-DF2": 0.58, "r²SCAN+rVV10 with spin–orbit coupling": 0.44}, "below_the_conduction_band_eV": {"HSE06": 0.95, "screened hybrid": 0.98, "r²SCAN+rVV10": 0.62, "rev-vdW-DF2": 0.53, "r²SCAN+rVV10 with spin–orbit coupling": 0.59}}, {"transition": "(0/-1)", "from_the_vacuum_eV": {"HSE06": -3.78, "screened hybrid": -3.71, "r²SCAN+rVV10": -3.77, "r²SCAN+rVV10 with spin–orbit coupling": -3.75}, "above_the_valence_band_eV": {"HSE06": 1.44, "screened hybrid": 1.69, "r²SCAN+rVV10": 1.31, "r²SCAN+rVV10 with spin–orbit coupling": 1.19}, "below_the_conduction_band_eV": {"HSE06": 0.13, "screened hybrid": 0.22, "r²SCAN+rVV10": -0.13, "r²SCAN+rVV10 with spin–orbit coupling": -0.16}, "notes_on_the_results": {"caution": ["In HSE06 and the screened hybrid the perfect sheet's own level for trapped electrons is deeper than this one or within 0.2 eV of it, so in this step the defect holds them little better, if at all."]}}, {"transition": "(-1/-2)", "from_the_vacuum_eV": {"HSE06": -3.35, "screened hybrid": -3.22, "r²SCAN+rVV10": -3.32, "r²SCAN+rVV10 with spin–orbit coupling": -3.32}, "above_the_valence_band_eV": {"HSE06": 1.87, "screened hybrid": 2.18, "r²SCAN+rVV10": 1.75, "r²SCAN+rVV10 with spin–orbit coupling": 1.62}, "below_the_conduction_band_eV": {"HSE06": -0.3, "screened hybrid": -0.27, "r²SCAN+rVV10": -0.58, "r²SCAN+rVV10 with spin–orbit coupling": -0.59}, "notes_on_the_results": {"caution": ["In HSE06 and the screened hybrid the perfect sheet's own level for trapped electrons is deeper than this one or within 0.2 eV of it, so in this step the defect holds them little better, if at all."]}}], "agreement_of_the_methods": "HSE06, r²SCAN+rVV10 and rev-vdW-DF2 agree on the sign of the formation energy from the elements, and span 0.63 eV, or 61% of the largest. HSE06, screened hybrid, r²SCAN+rVV10 and rev-vdW-DF2 agree on its charge at mid-gap, though a level lies close to there. From the vacuum, the 4 functionals' (+1/0) levels span 0.12 eV, or 8% of HSE06's gap. From the vacuum, the 3 functionals' (0/-1) levels span 0.07 eV, or 4% of HSE06's gap. From the vacuum, the 3 functionals' (-1/-2) levels span 0.13 eV, or 8% of HSE06's gap.", "states": [{"charge": 1, "method": "HSE06", "net_spin_μB": 0, "structure": "One V lies in the sheet's middle plane, in a hollow, with 3 Mo at 2.40 Å and 6 Te at 2.69 Å.", "Bader_charges_e": ["V +0.92"], "one_electron_levels_in_the_gap_eV": {"HSE06": ["1.20: empty, 53% on Mo, 28% on Te, 19% on V"], "r²SCAN+rVV10 with spin–orbit coupling": ["0.77 (×2): empty", "1.01 (×4): empty"]}, "charge_correction_eV": 0.66, "nearest_atoms": ["V 0.00 0.00 0.00", "Mo 0.00 2.40 0.00", "Mo 2.08 -1.20 0.00", "Mo -2.08 -1.20 0.00", "Te 1.78 1.03 1.74", "Te -1.79 1.03 -1.73", "Te 1.78 1.03 -1.74", "Te 0.00 -2.06 1.74", "Te -1.79 1.03 1.74", "Te 0.00 -2.06 -1.73", "Mo 3.58 2.06 0.00", "Mo -3.58 2.07 0.00", "Mo 0.00 -4.13 0.00"]}, {"charge": 0, "method": "HSE06", "net_spin_μB": 1, "structure": "One V lies in the sheet's middle plane, in a hollow, with 3 Mo at 2.42 Å and 6 Te at 2.69 Å.", "largest_moments_μB": ["V 0.74", "Mo 0.27", "Mo 0.27", "Mo 0.26", "Mo -0.13", "Mo -0.13", "Mo -0.13"], "Bader_charges_e": ["V +0.92"], "one_electron_levels_in_the_gap_eV": {"HSE06": ["0.67: up, filled, 59% on Mo, 28% on Te, 13% on V"], "r²SCAN+rVV10 with spin–orbit coupling": ["0.64: filled"]}, "nearest_atoms": ["V 0.00 0.00 0.00", "Mo 0.00 2.41 0.00", "Mo 2.09 -1.21 0.00", "Mo -2.09 -1.21 0.00", "Te 1.79 1.03 1.73", "Te 0.00 -2.07 1.73", "Te -1.79 1.03 1.73", "Te 1.79 1.03 -1.72", "Te 0.00 -2.07 -1.72", "Te -1.79 1.03 -1.72", "Mo 3.58 2.07 0.00", "Mo -3.59 2.07 0.00", "Mo 0.00 -4.14 0.00"], "next_states_found": [{"higher_by_eV": {"HSE06": 0.58}, "net_spin_μB": 3, "structure": "One Mo lies in the sheet's middle plane, in a hollow, with 2 Mo at 2.60 Å, 6 Te at 2.67 (×2), 2.73 (×2) and 2.85 (×2) Å and 1 V at 2.92 Å. One V lies in the sheet's middle plane, in a hollow, with 3 Mo at 2.54, 2.57 and 2.92 Å and 6 Te at 2.64 (×2), 2.73 (×2) and 2.84 (×2) Å. A site of Mo is empty, and around it Te–Te is 3.52, 3.57, 3.64, 3.72 (×2), 3.80 (×2) and 3.85 (×2) Å, against 3.51 and 3.57 Å in the perfect sheet. Its moments are opposed (a broken-symmetry state), so this isn't a true gap between multiplets."}, {"higher_by_eV": {"HSE06": 0.74}, "net_spin_μB": 3, "structure": "One V lies in the sheet's middle plane, in a hollow, with 3 Mo at 2.43 Å and 6 Te at 2.70 Å."}]}, {"charge": -1, "method": "HSE06", "net_spin_μB": 2, "structure": "One V lies in the sheet's middle plane, in a hollow, with 3 Mo at 2.43 Å and 6 Te at 2.69 Å.", "largest_moments_μB": ["Mo 0.92", "V 0.73", "Mo 0.43", "Mo 0.22", "Mo 0.15", "Mo -0.15", "Mo 0.15"], "Bader_charges_e": ["V +0.92"], "one_electron_levels_in_the_gap_eV": {"HSE06": ["0.50: up, filled, 70% on Mo, 26% on Te", "0.77: up, filled, 64% on Mo, 25% on Te, 10% on V", "1.51: up, empty, 78% on Mo, 18% on Te", "0.20: down, filled, 71% on Mo, 28% on Te"], "r²SCAN+rVV10 with spin–orbit coupling": ["0.56: filled", "0.74: filled"]}, "charge_correction_eV": 0.62, "nearest_atoms": ["V 0.00 0.00 0.00", "Mo 0.10 2.42 0.00", "Mo 2.08 -1.25 0.00", "Mo -2.10 -1.23 0.00", "Te -1.81 1.05 1.69", "Te -1.81 1.05 -1.69", "Te 1.81 0.99 1.73", "Te 1.81 0.99 -1.73", "Te -0.02 -2.07 1.73", "Te -0.02 -2.07 -1.73", "Mo 3.60 2.03 0.00", "Mo 0.00 -4.14 0.00"], "next_states_found": [{"higher_by_eV": {"HSE06": 0.0}, "net_spin_μB": 0, "structure": "One V lies in the sheet's middle plane, in a hollow, with 3 Mo at 2.43 Å and 6 Te at 2.69 Å. Of the host's atoms, these have drawn together: Mo–Mo from 3.51 to 3.16 Å. Its moments are opposed (a broken-symmetry state), so this isn't a true gap between multiplets."}, {"higher_by_eV": {"HSE06": 0.07}, "net_spin_μB": 0, "structure": "One Mo lies in the sheet's middle plane, in a hollow, with 2 Mo at 2.59 Å, 6 Te at 2.68 (×2), 2.71 (×2) and 2.82 (×2) Å and 1 V at 2.88 Å. One V lies in the sheet's middle plane, in a hollow, with 3 Mo at 2.56 (×2) and 2.88 Å and 6 Te at 2.64 (×2), 2.72 (×2) and 2.85 (×2) Å. A site of Mo is empty, and around it Te–Te is 3.47, 3.50, 3.60 (×2), 3.64, 3.82 (×2) and 3.85 (×2) Å, against 3.51 and 3.57 Å in the perfect sheet. Its moments are opposed (a broken-symmetry state), so this isn't a true gap between multiplets."}]}, {"charge": -2, "method": "HSE06", "net_spin_μB": 1, "structure": "One Mo lies in the sheet's middle plane, in a hollow, with 2 Mo at 2.61 and 2.63 Å, 6 Te at 2.68 (×2), 2.71 (×2) and 2.80 (×2) Å and 1 V at 2.88 Å. One V lies in the sheet's middle plane, in a hollow, with 3 Mo at 2.57 (×2) and 2.88 Å and 6 Te at 2.64 (×2), 2.71 (×2) and 2.85 (×2) Å. A site of Mo is empty, and around it Te–Te is 3.44, 3.49, 3.61 (×3), 3.82 (×2) and 3.89 (×2) Å, against 3.51 and 3.57 Å in the perfect sheet.", "largest_moments_μB": ["V 1.11", "Mo 0.81", "Mo 0.78", "Mo -0.73", "Mo -0.32", "Mo -0.23", "Mo -0.22"], "Bader_charges_e": ["Mo +0.53", "V +0.98"], "one_electron_levels_in_the_gap_eV": {"HSE06": ["0.26: up, filled, 59% on Mo, 26% on Te, 15% on V", "0.31: up, filled, 61% on Mo, 30% on Te, 9% on V", "0.65: up, filled, 74% on Mo, 24% on Te", "1.41: up, empty, 67% on Mo, 24% on Te, 9% on V", "0.28: down, filled, 70% on Mo, 29% on Te", "0.53: down, filled, 63% on Mo, 28% on Te, 9% on V"], "r²SCAN+rVV10 with spin–orbit coupling": ["0.26: filled", "0.29: filled", "0.38: filled", "0.49: filled", "0.67: filled", "0.98: empty"]}, "charge_correction_eV": 2.55, "nearest_atoms": ["Mo -1.44 0.31 0.00", "V 1.43 0.28 0.00", "Mo 3.75 -0.82 0.00", "Mo 1.75 2.84 0.00", "Mo -1.69 2.90 0.00", "Mo -3.81 -0.84 0.00", "Te 1.79 -1.67 1.75", "Te 1.79 -1.67 -1.75", "Te -1.82 -1.72 1.72", "Te -1.82 -1.72 -1.72", "Te 0.01 1.71 -1.81", "Te 0.01 1.71 1.81", "Te -3.40 1.38 1.70", "Te -3.40 1.38 -1.70", "Te 3.44 1.39 1.69", "Te 3.44 1.39 -1.69", "Mo 1.83 -3.76 0.00", "Mo -1.85 -3.82 0.00"], "next_states_found": [{"higher_by_eV": {"HSE06": 0.1}, "net_spin_μB": 3, "structure": "One V lies in the sheet's middle plane, in a hollow, with 3 Mo at 2.44 Å and 6 Te at 2.68 (×2) and 2.70 (×4) Å."}, {"higher_by_eV": {"HSE06": 0.41}, "net_spin_μB": 1, "structure": "One Mo lies in the sheet's middle plane, in a hollow, with 2 Mo at 2.56 and 2.59 Å, 1 V at 2.59 Å and 6 Te at 2.68 (×2), 2.72 (×2) and 2.80 (×2) Å. One V lies 1.13 Å sideways from a site of Mo, with 3 Mo at 2.59, 2.82 and 2.96 Å and 6 Te at 2.63 (×2), 2.75 (×2) and 3.34 (×2) Å. From it, that site's other neighbours are 2 Te at 3.68 Å. Its moments are opposed (a broken-symmetry state), so this isn't a true gap between multiplets."}]}], "lowest_neutral_shapes_of_the_search": [{"method": "r²SCAN+rVV10, roughly, in the small cell", "above_the_lowest_eV": 0.0, "net_spin_μB": 1, "structure": "One V lies in the sheet's middle plane, in a hollow, with 3 Mo at 2.42 Å and 6 Te at 2.70 Å."}, {"method": "r²SCAN+rVV10, roughly, in the small cell", "above_the_lowest_eV": 0.39, "net_spin_μB": 1, "structure": "One Mo lies in the sheet's middle plane, in a hollow, with 2 Mo at 2.61 and 2.63 Å, 6 Te at 2.69 (×2), 2.72 (×2) and 2.84 (×2) Å and 1 V at 2.91 Å. One V lies in the sheet's middle plane, in a hollow, with 3 Mo at 2.57 (×2) and 2.91 Å and 6 Te at 2.63 (×2), 2.72 (×2) and 2.83 (×2) Å. A site of Mo is empty, and around it Te–Te is 3.55 (×2), 3.68, 3.70 (×2), 3.75 (×2) and 3.85 (×2) Å, against 3.54 and 3.59 Å in the perfect sheet."}, {"method": "r²SCAN+rVV10, roughly, in the small cell", "above_the_lowest_eV": 0.54, "net_spin_μB": 3, "structure": "One Mo lies in the sheet's middle plane, in a hollow, with 2 Mo at 2.62 Å, 6 Te at 2.68 (×2), 2.74 (×2) and 2.84 (×2) Å and 1 V at 2.91 Å. One V lies in the sheet's middle plane, in a hollow, with 3 Mo at 2.58 (×2) and 2.91 Å and 6 Te at 2.64 (×2), 2.72 (×2) and 2.83 (×2) Å. A site of Mo is empty, and around it Te–Te is 3.54, 3.57, 3.66, 3.74 (×2), 3.79 (×2) and 3.87 (×2) Å, against 3.54 and 3.59 Å in the perfect sheet."}, {"method": "r²SCAN+rVV10, roughly, in the small cell", "above_the_lowest_eV": 0.7, "net_spin_μB": 1, "structure": "One Mo lies in the sheet's middle plane, in a hollow, with 1 V at 2.43 Å, 2 Mo at 2.54 Å and 6 Te at 2.70 (×4) and 2.78 (×2) Å. One V lies 0.53 Å sideways from a site of Mo, with 5 Mo at 2.43, 3.17 (×2) and 3.63 (×2) Å and 6 Te at 2.56 (×2) and 2.98 (×4) Å. Of the host's atoms, these have drawn together: Mo–Mo from 3.54 to 3.16 Å (×2), Mo–Mo from 3.54 to 3.18 Å and Mo–Mo from 3.54 to 3.19 Å."}], "run_times": ["r²SCAN+rVV10 single point in our DFT code (36 atoms): 14 s on 4 vCPUs (AMD EPYC).", "r²SCAN+rVV10 rough relaxations of the search, up to eight in turn, in our DFT code, 20 runs (37 atoms): 181 to 2,991 s each on 4 vCPUs (AMD EPYC, Intel Xeon).", "relaxations with a learned potential, and not DFT (37 atoms): 8 s on one shared H100.", "relaxations with the learned potential PET-MAD, and not DFT (37 atoms): 157 s on 16 vCPUs (AMD EPYC).", "r²SCAN+rVV10 single point in our DFT code, 6 runs (108 to 109 atoms): 43 to 174 s each on 16 vCPUs (AMD EPYC, Intel Xeon).", "r²SCAN+rVV10 relaxation in our DFT code, 19 runs (109 atoms): 185 to 1,177 s each on 16 vCPUs (AMD EPYC, Intel Xeon).", "HSE06 single point in our DFT code (108 atoms): 14 s on one H100.", "HSE06 relaxation in our DFT code, 16 runs (109 atoms): 18 to 55 s each on one H100.", "HSE06 search for a lower electronic state in our DFT code, 6 runs (109 atoms): 62 to 134 s each on one H100.", "r²SCAN+rVV10 search for a lower electronic state in our DFT code, 5 runs (109 atoms): 642 to 3,427 s each on 16 vCPUs (AMD EPYC, Intel Xeon).", "screened hybrid single point in our DFT code (108 atoms): 31 s on one H200.", "screened hybrid single point with a search for a lower electronic state in our DFT code, 4 runs (109 atoms): 53 to 166 s each on one H100.", "rev-vdW-DF2 single point in our DFT code (108 atoms): 26 s on 16 vCPUs (AMD EPYC).", "rev-vdW-DF2 relaxation with a search for a lower electronic state in our DFT code, 4 runs (109 atoms): 137 to 692 s each on 16 vCPUs (Intel Xeon).", "r²SCAN+rVV10 spin–orbit single point in our DFT code (108 atoms): 15 s on one H200.", "r²SCAN+rVV10 spin–orbit single point with a search for a lower electronic state in our DFT code, 4 runs (109 atoms): 26 to 74 s each on one H100."]}